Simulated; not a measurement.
{"formula": "MgZrIrAl", "space_group": "F-43m", "property": "band gap under pressure", "method": {"name": "r²SCAN, from cells of slightly less and more volume with the shape and atoms relaxed, at 0 K", "program": "dft", "known_error": "In our tests of r²SCAN on nine mostly stiff crystals without moments, the gap's dE/d ln V was on average 1.0 eV from the measured one and its dE/dP 7 meV per GPa, though a soft crystal's error per GPa can be many times that."}, "notes": ["The slopes leave out spin–orbit coupling, which can change them.", "The remaining notes are on the crystal's structure and ground state.", "In an intermetallic compound, boride, carbide or silicide of a transition metal, the gap in r²SCAN can be too wide as well as too narrow."], "structure": {"cell": {"a": 6.422}, "sites": [["Mg", "4a", 0, 0, 0], ["Zr", "4c", 0.25, 0.25, 0.25], ["Ir", "4b", 0.5, 0.5, 0.5], ["Al", "4d", 0.75, 0.75, 0.75]], "relaxed_in": "r²SCAN", "starting_structure": "a calculated one from the Open Quantum Materials Database"}, "values": {"gap_slope_with_pressure_meV_per_GPa": 16.5, "gap_slope_with_log_volume_eV": -2.48, "least_direct_gap_slope_with_log_volume_eV": -2.22, "hydrostatic_bulk_modulus_GPa": 150}, "ground_state": {"method": "r²SCAN", "program": "dft", "energy_above_hull_meV_per_atom": 53, "band_gap_eV": 1.15, "band_gap_with_spin_orbit_eV": 1.15, "magnetic_order": "none"}, "notes_on_the_results": {"notes": ["With 2% less and more volume (steps of 0.02 in ln V), and the shape and atoms relaxed, the pressure changes by +3.13 and −2.88 GPa, which is a bulk modulus of 150 GPa.", "The r²SCAN gap changes by +50 meV when squeezed and by −49 meV when stretched, so dE/d ln V is −2.48 eV and dE/dP is 16.5 meV per GPa.", "The least direct gap changes by +44 meV when squeezed and by −45 meV when stretched, so its dE/d ln V is −2.22 eV and its dE/dP is 14.8 meV per GPa."]}, "run_times": {"this_property": ["r²SCAN relaxation in a fixed cell, 3 runs (4 atoms, 8×8×8 k-mesh, 1 step): 6 to 7 s each on 4 vCPUs (AMD EPYC), summing to 19 s.", "r²SCAN single point with band energies, 3 runs (4 atoms, 5×5×5 k-mesh, bands at 32 k-points): 4 to 6 s each on 4 vCPUs (AMD EPYC), summing to 16 s.", "Together these used 2.3 vCPU-minutes."]}}